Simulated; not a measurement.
{"formula": "AuGaAl", "space_group": "P4/nmm", "property": "Bader charges", "method": {"name": "r²SCAN, with Bader's analysis of the density", "program": "our DFT code", "known_error": "In our tests on over 100 crystals, our DFT code's and VASP's mean charges of an element differed by 0.01 e in the median, and by about 0.3 e at most, in perchlorates, where our DFT code's match a calculation with all the electrons."}, "notes": ["A Bader charge is not an oxidation state: in a salt it's usually smaller, and in an alloy it also counts how the atoms share the space.", "Our own script averages the atoms' charges, and gives any maximum of the density on a bond between two like atoms of a non-metal or metalloid to those atoms.", "Electrons between the atoms, as in an electride, count as an atom's unless the density has a maximum there.", "The values leave out spin–orbit coupling."], "values": {"mean_charges_e": {"Au": -2.4, "Ga": 0.49, "Al": 1.91}, "mean_basin_volumes_Å3": {"Au": 31.2, "Ga": 16.3, "Al": 7.7}}, "structure": {"origin_choice": 2, "cell": {"a": 4.287, "c": 6.001}, "sites": [["Au", "2c", 0.25, 0.25, 0.2612], ["Ga", "2a", 0.75, 0.25, 0], ["Al", "2b", 0.75, 0.25, 0.5]], "relaxed_in": "r²SCAN", "starting_structure": "a calculated one from the Open Quantum Materials Database"}, "ground_state": {"method": "r²SCAN", "program": "our DFT code", "energy_above_hull_meV_per_atom": 0, "magnetic_order": "none"}, "run_times": {"this_property": ["Our DFT code, r²SCAN single point with Bader charges (6 atoms, 768 k-points): 18 s on 4 vCPUs (Intel Xeon)."]}}